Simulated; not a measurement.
{"formula": "Ba2NbVS6", "space_group": "C2/m", "property": "altermagnetism and spin splitting", "method": {"name": "r²SCAN", "program": "dft", "known_error": "Its classing of a given order agreed with a second analysis for all 137 antiferromagnets in our tests, so it is as sure as the calculated order and structure."}, "notes": ["In the calculated order, spins are opposed in all of the V–V pairs at 5.81 Å and in none at 6.80 Å. The real crystal's pattern can be another.", "The remaining notes are on the crystal's structure and ground state.", "r²SCAN can choose the wrong magnetic order, or give one to a crystal that really has none."], "caution": "The crystal's structure or ground state is in some doubt; see the notes after the results.", "values": {"is_altermagnet": false, "largest_spin_moment_within_a_sphere_μB": 1.44}, "structure": {"cell": {"a": 11.894, "b": 6.805, "c": 12.294, "beta": 111.9}, "sites": [["Ba", "4i", 0.1283, 0, 0.3685], ["Ba", "4i", 0.288, 0, 0.8771], ["Nb", "2a", 0, 0, 0], ["Nb", "2d", 0, 0.5, 0.5], ["V", "4i", 0.4249, 0, 0.2465], ["S", "4i", 0.2189, 0, 0.1025], ["S", "4i", 0.3662, 0, 0.6102], ["S", "8j", 0.0188, 0.2523, 0.8661], ["S", "8j", 0.1231, 0.2524, 0.6402]], "relaxed_in": "r²SCAN", "starting_structure": "a calculated one from the Alexandria database"}, "ground_state": {"method": "r²SCAN", "program": "dft", "energy_above_hull_meV_per_atom": 34, "magnetic_order": "antiferromagnetic"}, "notes_on_the_results": {"notes": ["It isn't an altermagnet, since a translation takes one spin's atoms to the other's, which makes the two spins' bands the same at every k-point. None of the orders that were searched is one.", "The remaining notes are on the crystal's structure and ground state.", "The crystal's relaxation began in space group R-3m with 20 atoms in the primitive cell, and didn't keep that symmetry.", "Calculated moments can open a gap as narrow as this crystal's in one that is really a metal, as r²SCAN's do in TaSe₂, though a real gap may also be wider."]}}